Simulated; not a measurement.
{"film": "amorphous In–Zn oxide (In:Zn = 5:1)", "defect": "a doubly ionised oxygen vacancy", "series": "Oxygen vacancies in whole cells of amorphous In–Ga–Zn oxides, from film to film", "method": "Plane-wave PAW DFT in our DFT code, at the one k-point (¼, ¼, ¼) and at the film's own fixed lattice. r²SCAN found the structures, with the middle of a smooth cutoff at 330 eV in the searches and then at 540 eV. HSE06, DD-PBE0 and HISS are single points at those structures, at 510 eV. DD-PBE0 has 1/ε∞ = 0.244 of exact exchange, by the film's calculated ε∞, and HISS is a double range-separated hybrid. An even number of electrons was relaxed without spin, and then tested for a lower magnetic state in r²SCAN, but not in the hybrids. \"HSE06, relaxed\" has each structure converged again in HSE06. The search alone was at the k-point (½, ½, ½). A site is named by the metals about its O in the perfect film. A vacancy's site is the O's place that is left over when all O are matched to those by the least movement. The vacancy was relaxed at every O, and again with each near O halfway into it. Further starts came from a learned potential, which relaxed nine hard shakes at every O, and annealed the 16 lowest sites for 16 ps at up to 900 K. The neutral vacancy was relaxed at every O and about the lowest ionised forms, with metals drawn together, but had no anneal of its own, which may raise the level. A neutral form counts only if it keeps its electrons, though one that gives them to the conduction band may lie lower. A minimum or a hop wasn't kept if its atoms that move over 0.5 Å (16 or more, for a neutral form) form a chain across the cell, and so join their own images. A glass can relax for good when it's disturbed. So at low or limiting minima the defect was undone and the film relaxed, and any gain of over 0.05 eV was added back there, and at each minimum that is nearer to that film than to the first. That test can miss a gain, so a low site may still owe some of its depth to one. It can also find a gain that a form hadn't taken, which puts that form too high. A vacancy's O was put back in its own place and in other holes, 24 of them for the lowest sites. A minimum's chain across the cell was counted from the first film. But once the search had ended, up to two refused minima of charge +2 were tested further, if they lay over 0.05 eV under the lowest and had no chain as counted from a film that had relaxed for good. Each was kept if it stayed that low after more tests for a gain, and also after allowing for its change against plain vacancies in a cell four times as large. A gain that those tests found was also added back at any kept minimum that is nearer to its film than to every earlier one. The table's energies are r²SCAN single points at 540 eV on the search's structures. An O's lowest minimum may also be one that the search for hops came upon, and the low sites were searched hardest. The cell's lowest were relaxed again at 540 eV. A linear fit of ours, of the hybrids' energies to interatomic distances, then picked any further minima of charge +2 that a hybrid might put under the lowest, and up to three of those were converged too. One was passed over if it lay in another relaxed film, or if its own or a neighbour's undoing showed a gain in r²SCAN, or by that fit one of over half its depth in a hybrid. No value is the fit's. A formation energy has the Fermi level at the same method's conduction edge, with the atoms at rest, counts O from ½O₂ and H from ½H₂, and has Kumagai and Oba's correction for a charge's images, as the mean over the cell's converged structures at that charge. The level is the Fermi level at which the lowest forms that were found at the two charges tie, wherever they lie in the cell. It's counted from that edge, so one in the gap is negative. Lengths, charges and harmonic wavenumbers are r²SCAN's. In, Ga and Zn count as bonded to O within 2.65, 2.35 and 2.5 Å, and to H within 2.45, 2.2 and 2.25. A bond to O is broken or made if it passes that by 0.15 Å on both sides.", "film's_making": "The film is modelled by 7 cubic, periodic and stoichiometric cells of 174 atoms, with no surface and no hydrogen of their own. A learned potential cooled each from a melt, at 30 K/ps from 1,900 to 700 K, at no pressure. Most compositions were cooled more slowly, but those like this one then tend to crystallise. 1 more of this film's cells was dropped for beginning to crystallise. r²SCAN relaxed the cells to zero pressure, though a cube keeps a shear stress of about 1 GPa, and aged them: it put a vacancy (neutral, and +2) or a proton at each O, or a hydride beside each metal atom, relaxed, undid that and relaxed again, and kept any form that was over 0.04 eV lower with no O–O or metal–metal bond. A wider search can still find lower ones. A sputtered or ALD film isn't made so, and its structure may differ.", "known_errors": "In six cells of different compositions, r²SCAN's search for the ionised vacancy went on with more starts at every O, about 65% more hops and a longer anneal at 1,000 K, which lowered the lowest site in two, by 0.05 and 0.15 eV (2 and 10% of the long-range barrier). None of those cells was of lowered density. A minimum that is nearer to several relaxed films than to the first takes the greatest of their gains, which may be too much. At the search's own sites every method takes r²SCAN's gain, which the lowest has in about a third of the cells. Some of a site's depth in a hybrid may be a gain of the film's that r²SCAN lacks. The remaining tests were of defects at single sites in such films. Forms in five compositions were relaxed again in cells eight times as large, in r²SCAN at the lower cutoff and with no new search. Some bare vacancies then gave their electrons to the band, and fell by 0.4 to 1.5 eV (30% of r²SCAN's gap or more), so the small cell can hold forms that a film wouldn't. They were all three neutral ones whose filled level lay within 0.3 eV of the conduction edge, three of 13 from there to 0.7, and seven of nine at +1 within 0.6, but none of 13 deeper forms. With electrons kept at the defect, 39 levels moved by 0.05 eV (root mean square; 4% of that gap), and 81 formation energies by 0.06, but 20 others, in which more than five atoms move over 0.5 Å, by 0.18 (15%). At the same structures, 16 r²SCAN levels differed in VASP by 0.04 eV, and 40 formation energies by 0.07 (root mean squares; 3 and 5% of the gap). From each method's conduction edge, 29 levels lay on average 0.57 eV higher in r²SCAN than in the RPA with G₀W₀'s edge, and 0.40 higher in HSE06 (19 and 14% of G₀W₀'s gap). DD-PBE0's and HISS's differed from the RPA's by 2 and 5% of it (root mean squares), though their gaps are 17% wider.", "lab_check": "We found no measured thermodynamic level or formation energy of this defect in an amorphous film, so those and their trends with composition are unchecked. In crystalline ZnO, each method makes the vacancy deep, with no stable +1 charge, as is observed. Its filled level's depth there was 32% (1.0 eV) less than its absorption peak's energy in HSE06, which misses our bar of 0.8 eV, and 9 to 11% less in DD-PBE0 and HISS. With no bar set, 53 neutral vacancies' filled levels in amorphous InGaZnO₄ were compared with the mean optical depths of states in two sorts of transistor, which were put down to vacancies only by comparison with DFT. On average HSE06's were 17 and 31% too shallow, DD-PBE0's 36 and 13% too deep, and HISS's within 15%. HSE06's gap of amorphous InGaZnO₄ is 21% under measured ones, and DD-PBE0's and HISS's are 8 to 9% over.", "cell": {"name": "cell 6", "atoms": "In60 Zn12 O102", "side_Å": 13.24, "film's_density_g/cm³": 6.63, "defects_per_cm³": "4e+20"}, "table_in_r²SCAN": {"columns": "the O that was taken out and its metals; after a plain relaxation, the O whose place is vacant, the furthest move of an atom in Å and the energy; and the energy of the lowest minimum that was found with the first O's place vacant. Energies are in eV, over the table's lowest.", "rows": ["72 In4 72 0.5 1.93 1.91", "73 In3Zn 73 0.6 1.36 1.36", "74 In3Zn 74 0.5 1.75 1.75", "75 In4 133 2.7 1.50 2.95", "76 In4 76 0.6 1.92 1.44", "77 In3Zn 77 0.7 0.61 0.61", "78 In3 78 1.3 1.08 0.93", "79 In4 79 0.4 1.64 1.64", "80 In2Zn 80 0.7 1.37 1.37", "81 In4 81 0.6 1.85 1.85", "82 In4 82 0.9 1.07 1.07", "83 In3Zn 83 0.7 1.57 1.48", "84 In3Zn 84 1.5 1.68 1.68", "85 In2Zn2 85 1.1 1.41 1.41", "86 In3Zn 86 1.5 1.09 1.03", "87 In4 125 1.8 1.70 2.06", "88 In4 94 2.4 0.15 none", "89 In3Zn 89 1.0 0.53 0.28", "90 In3Zn 90 0.9 1.35 1.35", "91 In3Zn 91 0.7 2.22 2.22", "92 In4 92 0.9 0.75 0.75", "93 In3 121 1.6 0.95 0.99", "94 In3 94 0.6 0.15 0.15", "95 In2Zn 95 0.7 1.36 1.05", "96 In4 96 0.6 0.19 0.00", "97 In3 97 0.6 1.31 1.21", "98 In3Zn 98 0.4 1.59 1.52", "99 In3 99 1.1 0.97 0.90", "100 In2Zn 100 0.7 0.45 0.16", "101 In3 101 0.4 1.10 0.96", "102 In3Zn 102 0.7 1.45 1.36", "103 In3Zn 103 1.1 1.47 1.47", "104 In4 104 1.3 1.15 1.15", "105 In3 118 1.6 0.72 0.41", "106 In3Zn 106 0.9 1.25 1.25", "107 In3Zn 107 0.9 1.24 1.24", "108 In3 108 0.6 1.92 1.89", "109 In4 109 0.7 1.53 1.53", "110 In4 110 0.9 1.56 1.56", "111 In4 111 0.5 1.50 1.44", "112 In3 112 0.7 1.07 0.71", "113 In3 113 0.8 1.15 1.15", "114 In3Zn 114 0.7 1.70 1.70", "115 In4 115 0.7 1.66 1.66", "116 In3 116 1.2 0.78 0.51", "117 In4 117 0.5 1.28 1.28", "118 In3 118 1.3 0.72 0.38", "119 In4 119 0.5 0.80 0.71", "120 In3 120 1.0 0.52 0.48", "121 In3 121 1.3 0.95 0.95", "122 In4 122 0.9 1.44 1.31", "123 In3 123 0.6 0.89 0.89", "124 In4 124 0.5 1.52 1.31", "125 In4 125 1.4 1.70 1.70", "126 In4 126 0.7 1.33 0.89", "127 In4 127 1.0 0.81 0.71", "128 In4 128 1.2 1.50 1.50", "129 In4 129 1.3 0.25 0.25", "130 In2Zn2 130 0.8 0.91 0.69", "131 In4 131 0.6 0.45 0.30", "132 In3Zn 132 1.2 1.06 0.38", "133 In3Zn 96 1.7 0.34 0.34", "134 In2Zn2 134 1.0 1.02 0.71", "135 In3 135 0.7 1.41 1.41", "136 In4 136 0.6 1.98 1.11", "137 In3 137 0.8 1.21 1.15", "138 In4 77 2.5 0.61 1.22", "139 In3Zn 104 1.6 1.18 1.25", "140 In4 140 1.2 0.46 0.46", "141 In3Zn 141 0.8 2.32 2.07", "142 In3 142 0.8 1.23 1.23", "143 In4 143 0.7 2.46 2.17", "144 InZn3 144 0.7 2.19 2.19", "145 In2Zn2 145 0.8 2.22 1.91", "146 In3Zn 146 1.3 1.11 0.88", "147 In3 147 1.0 0.27 0.27", "148 In3Zn 148 0.8 1.81 1.67", "149 In4 131 1.7 0.53 1.36", "150 In4 131 2.5 0.45 1.40", "151 In2Zn 151 0.8 1.79 1.79", "152 In4 152 0.7 0.82 0.79", "153 In3 153 1.0 1.81 1.81", "154 InZn3 154 1.1 0.97 0.97", "155 In3 155 0.6 1.35 1.35", "156 In3 156 1.3 1.98 1.98", "157 In4 157 0.9 0.58 0.07", "158 InZn2 158 0.5 1.98 1.00", "159 In4 159 0.8 0.97 0.85", "160 In4 160 0.5 1.71 1.71", "161 In3Zn 161 1.1 1.66 1.66", "162 In4 162 0.7 2.46 2.46", "163 In2Zn2 163 0.5 1.02 0.57", "164 In4 164 0.9 1.26 1.26", "165 In4 173 1.7 0.90 1.67", "166 In4 166 1.1 1.83 1.68", "167 InZn3 167 0.8 1.78 1.78", "168 In2Zn2 168 1.1 2.11 2.11", "169 In4 169 0.5 0.89 0.75", "170 In3 170 0.8 1.83 1.73", "171 In3Zn 171 0.9 1.88 1.88", "172 In4 172 0.5 1.20 1.12", "173 In4 173 0.9 0.88 0.82"], "after_a_plain_relaxation": {"mean_eV": 1.27, "standard_deviation_eV": 0.55, "mean_by_metals_eV": {"In3": "1.10 at 23 sites", "In4": "1.22 at 42 sites", "In2Zn": "1.24 at 4 sites", "In3Zn": "1.40 at 23 sites", "In2Zn2": "1.45 at 6 sites", "InZn3": "1.65 at 3 sites"}}}, "cell's_gap_eV": {"r²SCAN": 1.03, "HSE06": 2.03, "DD-PBE0": 2.66, "HISS": 2.93, "HSE06, relaxed": 2.12}, "lowest_at_charge_+2": [{"site": "O 96 (In4)", "its_metals_in_the_perfect_film_(and_how_many_O_each_has)": "In at 2.10 Å (7 O), In at 2.15 Å (5 O), In at 2.33 Å (6 O), In at 2.35 Å (6 O)", "film's_change": {"furthest_move": "O by 1.18 Å", "move_over_0.5_Å": "4 O, 1 Zn and 1 In", "bonds_broken": "4 In–O and 2 Zn–O", "bonds_made": "3 In–O and 1 Zn–O"}, "atoms_within_3.5_Å_xyz": "In 0.44 -2.05 -0.35; O -1.57 -1.42 -0.26; O 1.50 1.69 -0.71; In -2.25 0.30 0.81; O -1.22 1.94 1.24; O 1.14 -1.02 -2.14; In 0.36 1.08 -2.38; O 2.39 -1.40 0.26; In 0.66 2.82 0.97; In 2.57 0.18 1.79; O 1.16 -0.84 3.00; O -0.25 -2.92 1.58; O -1.18 -0.23 -3.15; O -3.17 0.73 -1.09", "formation_energy_eV": {"r²SCAN": 1.32, "HSE06": 1.26, "DD-PBE0": 1.83, "HISS": 2.08, "HSE06, relaxed": 1.33}}, {"site": "O 96 (In4)", "its_metals_in_the_perfect_film_(and_how_many_O_each_has)": "In at 2.10 Å (7 O), In at 2.15 Å (5 O), In at 2.33 Å (6 O), In at 2.35 Å (6 O)", "film's_change": {"furthest_move": "O by 1.11 Å", "move_over_0.5_Å": "4 O, 2 Zn and 1 In", "bonds_broken": "3 In–O and 2 Zn–O", "bonds_made": "3 In–O and 1 Zn–O"}, "atoms_within_3.5_Å_xyz": "In 0.43 -2.05 -0.33; O -1.58 -1.42 -0.24; O 1.50 1.68 -0.69; In -2.26 0.30 0.83; O 1.13 -1.01 -2.13; O -1.22 1.94 1.27; In 0.35 1.08 -2.36; O 2.38 -1.38 0.28; In 0.66 2.82 0.97; In 2.59 0.21 1.79; O 1.16 -0.82 2.99; O -1.19 -0.22 -3.13; O -0.30 -2.95 1.62; O -3.18 0.74 -1.06", "formation_energy_eV": {"r²SCAN": 1.32, "HSE06": 1.3, "DD-PBE0": 1.87, "HISS": 2.15, "HSE06, relaxed": 1.33}, "notes": ["Converging it again in HSE06 moved an atom by 0.6 Å, to the same structure as another site, so the two count once in relaxed HSE06."]}, {"site": "O 96 (In4)", "its_metals_in_the_perfect_film_(and_how_many_O_each_has)": "In at 2.10 Å (7 O), In at 2.15 Å (5 O), In at 2.33 Å (6 O), In at 2.35 Å (6 O)", "film's_change": {"furthest_move": "O by 1.22 Å", "move_over_0.5_Å": "4 O and 1 In", "bonds_broken": "4 In–O", "bonds_made": "3 In–O"}, "atoms_within_3.5_Å_xyz": "In 0.46 -2.04 -0.35; O -1.55 -1.43 -0.24; O 1.48 1.72 -0.65; In -2.27 0.31 0.79; O -1.24 1.95 1.22; O 1.17 -0.98 -2.12; In 0.35 1.11 -2.35; O 2.40 -1.40 0.27; In 0.63 2.88 1.03; In 2.56 0.17 1.81; O -0.23 -2.90 1.59; O 1.17 -0.84 3.03; O -1.16 -0.20 -3.16; O -3.19 0.67 -1.11", "formation_energy_eV": {"r²SCAN": 1.32, "HSE06": 1.27, "DD-PBE0": 1.85, "HISS": 2.13, "HSE06, relaxed": 1.32}}], "lowest_at_charge_0,_from_222_starts": [{"site": "O 158 (InZn2)", "trapped_electrons": {"of_the_highest_filled_level": "Zn with 3 O has 14% (and gains 0.40 e), In with 5 O has 13% (and gains 0.52 e), Zn with 3 O has 11% (and gains 0.28 e)", "closest_of_those_metals": "Zn–In at 2.68 Å, against 3.14 in the perfect film"}, "film's_change": {"furthest_move": "Zn by 0.34 Å"}, "atoms_within_3.5_Å_xyz": "Zn -1.42 0.00 -0.70; Zn 0.66 -1.34 0.54; In -0.25 1.19 1.40; O 1.64 -1.91 -1.13; O 1.22 1.77 -1.89; O -0.64 -2.68 1.05; O -2.05 1.67 -1.47; O -1.91 -1.46 -1.85; O 0.05 3.05 0.40; O 1.93 1.67 1.80; In 2.19 -0.26 -2.21; O -0.61 -0.57 3.03; O 2.39 -1.53 1.54; O 3.26 0.58 -0.48; O -2.45 1.79 1.72", "formation_energy_eV": {"r²SCAN": 2.97, "HSE06": 2.8, "DD-PBE0": 2.8, "HISS": 3.24, "HSE06, relaxed": 2.8}}, {"site": "O 145 (In2Zn2)", "trapped_electrons": {"of_the_highest_filled_level": "In with 3 O has 23% (and gains 0.81 e), Zn with 3 O has 10% (and gains 0.20 e), Zn with 4 O has 6% (and gains 0.11 e)", "closest_of_those_metals": "In–Zn at 2.75 Å, against 3.15 in the perfect film"}, "film's_change": {"furthest_move": "In by 0.44 Å"}, "atoms_within_3.5_Å_xyz": "In -0.28 1.56 0.17; Zn -0.55 -0.98 -1.69; Zn -0.89 -0.63 1.72; O 0.83 -2.12 -0.58; In 2.57 -0.92 -0.24; O 0.76 2.86 -1.11; O -2.38 -1.79 -1.09; O -2.86 -0.28 1.39; O -0.68 -2.57 1.78; O 0.98 2.54 1.70; O -0.12 0.26 -3.23; O 2.55 0.06 -2.08; O 2.22 -1.70 1.82; O -0.13 0.00 3.41; O -2.17 2.65 0.21", "formation_energy_eV": {"r²SCAN": 2.95, "HSE06": 2.75, "DD-PBE0": 2.75, "HISS": 3.17, "HSE06, relaxed": 2.75}}], "level_(+2/0)_from_the_conduction_edge_eV": {"r²SCAN": 0.82, "HSE06": 0.74, "DD-PBE0": 0.46, "HISS": 0.55, "HSE06, relaxed": 0.71}, "methods_agree_on_its_sign": true, "notes": ["The defect was undone at 52 minima of charge +2, and the film gained under 0.05 eV at each."], "run_times": ["rough r²SCAN relaxations of a search, in our DFT code, 121 runs (173 atoms): 383 to 1,807 s each on 4 vCPUs (AMD EPYC, Intel Xeon).", "relaxations with a learned potential, and not DFT, 2 runs (173 atoms): 75 to 85 s each on one shared H100.", "anneals by molecular dynamics, and relaxations with a learned potential, and not DFT, 2 runs (173 atoms): 247 to 302 s each on one shared H100.", "r²SCAN single points at the search's sites, with the search for lower states, in our DFT code, 7 runs (173 atoms): 37 to 129 s each on one H100.", "r²SCAN relaxation and single point, in our DFT code, 10 runs (173 to 174 atoms): 179 to 603 s each on 8 vCPUs (AMD EPYC, Intel Xeon).", "single points in HSE06, DD-PBE0, HISS, with the search for lower states, in our DFT code, 25 runs (173 to 174 atoms): 40 to 76 s each on one H100.", "HSE06 relaxation and single point, in our DFT code, 10 runs (173 to 174 atoms): 23 to 39 s each on one H100.", "rough r²SCAN relaxations of a search, in our DFT code (174 atoms): 41 s on 8 vCPUs (AMD EPYC).", "single points in r²SCAN, HSE06, DD-PBE0, HISS, with the search for lower states, in our DFT code (174 atoms): 137 s on one H100.", "single points in HSE06, with the search for lower states, in our DFT code (174 atoms): 40 s on one H100.", "the whole cell's rough r²SCAN force constants, by finite differences, in our DFT code, 22 runs (173 atoms): 141 to 230 s each on one H100.", "r²SCAN saddle search and single point, in our DFT code, 15 runs (173 atoms): 220 to 774 s each on 8 vCPUs (AMD EPYC, Intel Xeon).", "HSE06 saddle search and single point, in our DFT code, 15 runs (173 atoms): 30 to 44 s each on one H100.", "the molecule O₂ in each method, in our DFT code (2 atoms): 76 s on one H200."]}